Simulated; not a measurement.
{"formula": "InSb", "space_group": "Cmcm", "property": "phonon-limited electrical resistivity", "method": {"name": "Harmonic phonons and their coupling to the electrons by linear response in r²SCAN, without spin–orbit coupling, and then the Boltzmann equation, whose result our own script scales to the converged plasma energy", "program": "dft", "known_error": "In our tests it gave 0.35 to 1.6 times the measured resistivities of 37 compounds, and typically 0.85 times."}, "notes": ["The mesh of phonons stands for a supercell 13 Å wide. The electrons' smearing of 0.4 eV, with which the phonons were calculated, can hide a weak charge-density wave. For the sums over the Fermi surface, the phonons and their coupling were interpolated onto a much denser mesh.", "The resistivity that is given without an axis is the inverse of the conductivity's mean over directions, the mean free path is a mean too, and the plasma energy a root mean square.", "In our tests on 20 superconductors, λ in r²SCAN was typically 1.5 times the value inferred from experiment.", "The remaining notes are on the crystal's structure and ground state.", "A real form can lie above another if it is made at high pressure or temperature. DFT can also misrank two forms, as r²SCAN puts rutile above anatase, and hcp Co above bcc."], "caution": "Some of these results are doubtful; see the notes after them.", "structure": {"cell": {"a": 6.008, "b": 6.187, "c": 18.036}, "sites": [["In", "4c", 0, 0.0574, 0.25], ["In", "8f", 0, 0.4291, 0.0891], ["Sb", "4c", 0, 0.5546, 0.25], ["Sb", "8f", 0, 0.0707, 0.576]], "relaxed_in": "r²SCAN+rVV10", "starting_structure": "a calculated one from the Materials Project"}, "values": {"resistivity_300K_microohm_cm": 28, "resistivity_by_axis_300K_microohm_cm": {"a": 20, "b": 21, "c": 100}, "resistivity_rise_300K_percent_per_K": 0.34, "resistivity_77K_microohm_cm": 6.3, "resistivity_of_8nm_wire_along_best_of_three_axes_300K_microohm_cm": 26, "current_weighted_mean_free_path_300K_nm": 5.4, "drude_lifetime_300K_fs": 4.3, "electronic_thermal_conductivity_by_wiedemann_franz_300K_W_per_m_K": 26, "plasma_energy_eV": 6.4, "plasma_energy_by_axis_eV": {"a": 7.6, "b": 7.4, "c": 3.2}, "root_mean_square_fermi_speed_1e6_m_per_s": 1.07, "states_of_both_spins_at_fermi_level_per_eV_per_atom": 0.4, "electron_phonon_coupling_lambda": 0.92, "transport_electron_phonon_coupling": 0.97, "phonon_energy_below_which_half_of_the_transport_coupling_lies_meV": 7.3, "phonon_energy_below_which_half_of_the_resistivity_at_77K_lies_meV": 6.7}, "ground_state": {"method": "r²SCAN+rVV10", "program": "dft", "energy_above_hull_meV_per_atom": 136, "magnetic_order": "none"}, "notes_on_the_results": {"notes": ["The values aren't for the structure given, but for the one to which it relaxes again in r²SCAN without dispersion forces, where its volume is 4.0% larger, its cell's proportions change by 5% and its atoms move by up to 0.27 Å.", "In μΩ cm, the resistivity is 1207 times the transport coupling, λ_tr, over the square of the plasma energy in eV, times 0.99 for how fully 300 K excites the phonons, and times 0.99 for the rest: the current favours the states that scatter least, and the bands change within kT of the Fermi level. The rise with temperature and the value at 77 K are by Ziman's formula, which at 77 K lay 10 to 80% above the full Boltzmann equation in our tests.", "The wire is a square one along a, the best of three directions at right angles, whose walls scatter every electron diffusely. Wires in other directions may differ: in our two tests on cubic metals, they gave up to 7% more in NiAl, and about twice as much in ReO₃.", "The mean free path isn't scaled to the converged plasma energy, and its convergence with the mesh for the Fermi surface wasn't checked. With an eighth of the points on the mesh for the Fermi surface, the resistivity comes out within 1%, and the wire's differs by under 1%. The full mesh's density of states is within 3% of the converged one. The phonons' own mesh wasn't refined. The phonons were calculated directly at none of the wavevectors that would double the primitive cell, so an instability there could be missed.", "The remaining notes are on the crystal's structure and ground state.", "The crystal lies 136 meV per atom above another structure of this formula, a measured one (COD 9008853) in space group F-43m."]}, "run_times": {"this_property": ["r²SCAN single point, 2 runs (12 atoms): 7 s (32 k-points) and 36 s (256 k-points) on 4 vCPUs (Intel Xeon Platinum 8488C).", "r²SCAN relaxation (12 atoms, 144 k-points, 8 steps): 4 s on one H100 GPU.", "r²SCAN relaxation (12 atoms, 256 k-points, 6 steps): 36 s on 16 vCPUs (Intel Xeon).", "r²SCAN DFPT electron–phonon coupling with its ground state, Boltzmann resistivity and Eliashberg equations (12 atoms, 243 k-points, 9-point q-mesh, 4,608-point fine k- and q-mesh): 34 min on 60 vCPUs (Intel Xeon).", "Together these used 34 vCPU-hours and 4 s of an H100."]}}